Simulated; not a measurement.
{"reaction": "[Cd(C₂H₃N₃)(H₂O)₅]²⁺ + C₂H₃N₃ ⇌ [Cd(C₂H₃N₃)₂(H₂O)₄]²⁺ + H₂O", "what": "Binding of C₂H₃N₃, to give Cd(II) with 2 × 1,2,4-triazole, at a net charge of +2", "ligand": {"name": "1,2,4-triazole", "as_a_neutral_molecule": "C₂H₃N₃", "SMILES_without_its_movable_protons,_and_with_its_donors_numbered": "c1[n:3]c[n-:1][n:2]1"}, "about": "An equilibrium in water at 25 °C and infinite dilution, of the sort that decides what wet etches, cleans and polishes dissolve and keep in solution. A complex here has one central atom, and is given in its lowest form found, with whatever number of bound waters that has. Ions and ligands are crossed to fill series, so many of these species would really precipitate, polymerise or react further, or form too slowly to be seen, and none of that is considered.", "series": ["Binding of C₂H₃N₃, to give M(II) with 2 × 1,2,4-triazole, at a net charge of +2", "Binding of L, with a charge of 0, to give Cd(II) with 2 × L, at a net charge of +2", "Binding of C₂H₃N₃, to give Cd(II) with n × 1,2,4-triazole, at a net charge of +2"], "method": {"solvent": "There are two models of the water, both inside a continuum. The fuller one gives each solute 12 explicit outer waters, beyond any that are bound to its centre. The other has no outer waters. The continuum has no hydrogen bonds, and hydrates small or highly charged ions too weakly, so without outer waters a reaction that neutralises charge is often too favourable by many powers of ten.", "structures": "The learned potential OrbMol-v2, with a cheap continuum and corrections from DFT, searched the number of bound waters, the donors, the protons' places, the shape and the conformation. The lowest forms were then relaxed in B3LYP-D4 by PySCF, in C-PCM water with SMD's radii, with def2-SVP on H to F, def2-TZVP on heavier atoms (less the main groups' f functions), and diffuse functions on N, chalcogens and halogens. They were ranked by their free energy in ωB97M-V, the main method, less 8 kJ/mol for each bound water, which is our estimate of its gain from outer waters. The lowest was given outer waters, as were any close second and any likely form with one or two more bound waters, which may last only among outer ones. The lowest of those was then taken, by that method and the potential's vibrations, or by DFT's own where those were in doubt. It's used in every method. The model with no outer waters uses the form from which that cluster was begun, which needn't be its own lowest. Except under its clusters, a species is described below as it is with no outer waters.", "outer_waters": "The learned potential searched about 250 arrangements of the outer waters on that form, and B3LYP-D4 relaxed the whole of the likeliest cluster in which the solute keeps its protons and ligands. Its vibrations are from one-sided differences of DFT's forces, less the potential's estimate of their anharmonic error. A solute X has the chemical potential of X(H₂O)₁₂, less that of (H₂O)₁₂ at a twelfth of the liquid's concentration. One minimum so stands for the liquid's many arrangements. Bound waters may come off as it relaxes, which leaves more than 12 outer ones, and those further ones are subtracted at water's own chemical potential. The solute's conformation isn't searched again among the waters, so it may keep an inner hydrogen bond that they would really open. A free ligand, or an ion with only water's ligands, usually has the mean of two or three independent searches. Any CCSD(T) value with outer waters is ωB97M-V's, plus what CCSD(T) changes in the reaction without them, in which each proton is for this counted as H₃O⁺ less H₂O. There is none if a species has another form among the waters.", "free_energies": "All methods share the terms for nuclear motion: a rigid rotor with B3LYP-D4's unscaled harmonic vibrations, from differences of its forces, with Grimme's free-rotor entropy for modes under about 100 cm⁻¹. Small imaginary wavenumbers, which waters' nearly free turns often give, count as real. The terms include the spin's multiplicity and the symmetry number, which for a complex and its clusters is that of its donors on the nearest ideal polyhedron, halved if it's chiral and its ligand isn't. A linear complex has the whole molecule's, if that is larger. Other forms, conformers and orbital degeneracy aren't counted. Solutes are at 1 mol/L, and water is the pure liquid.", "energies": "Final energies are single points by PySCF, in the def2-TZVPD basis with density fitting, in SMD's continuum of water at 25 °C, with SMD18's radii for Br and I and at least 2 Å for each metal. Elements past Kr have def2's scalar-relativistic core potentials, and there is no other relativity, no spin–orbit coupling and no counterpoise correction. The second continuum is C-PCM, with 1.2 times the van der Waals radii (1.32 Å for H, and at least 2.4 Å for metals) and no surface tensions. The values in a vacuum are on the same structures. There most ions with two or more negative charges don't bind their last electrons, which only the basis holds in.", "water": "With outer waters, a water molecule's chemical potential is the step from (H₂O)₁₂ to (H₂O)₁₃, by the means of about 16 searches of each. Without them, it's that of one molecule in the continuum, at 55.34 mol/L.", "properties": "Charges, spins and Wiberg's bond orders are of ωB97M-V's orbitals in SMD, in intrinsic atomic orbitals that are built on the free atoms' Hartree–Fock orbitals. The frontier levels are that calculation's too, where the lowest empty one is often a diffuse state, and the dipole is about the centre of mass.", "tests": "Of 464 species that were searched again with twice the starts, 13 came out over 14 kJ/mol lower with outer waters, which is 2.5 powers of ten in a constant, and 13 as much higher. The largest fall was 25 kJ/mol. Of 925 searches of outer waters on ions that had several, 1 ended over 25 kJ/mol above their middle one, or the lower of two. Such a stray is left out, but wouldn't be noticed in a complex with a ligand, which nearly always has only one. In 189 reactions with no outer waters, ωB97M-V/def2-QZVPPD was 2.9 kJ/mol from the main method on average (4.2% of their free energies' mean size). In 189 reactions with no outer waters, ωB97M-V by Psi4 was 0.9 kJ/mol from the main method on average (1.3% of their free energies' mean size).", "runs": "The runs below include those on rival forms, whose warnings needn't apply to the forms that are used."}, "results": [{"model": "with 12 outer waters", "equation": "[Cd(C₂H₃N₃)(H₂O)₅]²⁺ + C₂H₃N₃ ⇌ [Cd(C₂H₃N₃)₂(H₂O)₄]²⁺ + H₂O", "known_error": "Against 553 binding constants that were measured, or follow from measured constants, ωB97M-V's values with 12 outer waters were 2.5 powers of ten off on average (50% of their mean size), with a mean error of +1.8. The other methods' average misses were: PBE0-D3(BJ) 3.3, r²SCAN-D4 2.9, CCSD(T) 2.5 (on 131). Between like-charged cases that differ only in the ion or the ligand, the 2741 changes were off by 67% of their measured mean size, and 92% of the 1754 of a power of ten or more had the right sign. Within one oxidation state, the 2708 changes were off by 67% of their measured mean size, and 92% of the 1736 of a power of ten or more had the right sign. The check of ωB97M-V, whose marks were 2 powers of ten, 50% and 85%, was missed. For the 270 with a ligand that we class, like this one, as binding by one donor, the mean error was +0.3, with a standard deviation of 1.9. For the 78 with this case's charges, the mean error was +2.4, with a standard deviation of 1.8. For the 25 with this ion, the mean error was +1.1, with a standard deviation of 2.6. Too few have this ligand to give an error for those.", "scatter": "Independent searches of one solute's outer waters scatter by about 6 kJ/mol, which here is a standard deviation of about 1.5 in the value.", "log₁₀ K of binding": {"ωB97M-V": 2.1, "PBE0-D3(BJ)": 2.5, "r²SCAN-D4": 1.5}, "agreement": "The 3 methods agree in sign, and span 1.0, or 48% of ωB97M-V's value. They share the structures and the model of the water, whose errors aren't in that spread."}, {"model": "with no outer waters", "equation": "[Cd(C₂H₃N₃)(H₂O)₅]²⁺ + C₂H₃N₃ ⇌ [Cd(C₂H₃N₃)₂(H₂O)₄]²⁺ + H₂O", "known_error": "Against 553 binding constants that were measured, or follow from measured constants, ωB97M-V's values with no outer waters were 9.3 powers of ten off on average (185% of their mean size), with a mean error of +9.3. The other methods' average misses were: PBE0-D3(BJ) 10.0, r²SCAN-D4 10.1, LC-ωPBE-D3(BJ) 10.4, CCSD(T) 9.1 (on 188). Between like-charged cases that differ only in the ion or the ligand, the 2741 changes were off by 121% of their measured mean size, and 93% of the 1754 of a power of ten or more had the right sign. Within one oxidation state, the 2708 changes were off by 120% of their measured mean size, and 93% of the 1736 of a power of ten or more had the right sign. The check of ωB97M-V, whose marks were 2 powers of ten, 50% and 85%, was missed. For the 270 with a ligand that we class, like this one, as binding by one donor, the mean error was +6.9, with a standard deviation of 5.1. For the 78 with this case's charges, the mean error was +4.3, with a standard deviation of 3.5. For the 25 with this ion, the mean error was +6.9, with a standard deviation of 4.5. Too few have this ligand to give an error for those.", "log₁₀ K of binding": {"ωB97M-V": 0.1, "PBE0-D3(BJ)": 0.6, "r²SCAN-D4": 0.0, "LC-ωPBE-D3(BJ)": 0.9}, "agreement": "The 4 methods agree in sign, and span 0.9. They share the structures and the model of the water, whose errors aren't in that spread.", "in_another_continuum": {"ωB97M-V in C-PCM": 1.6}}], "free_energy's_parts_kJ_per_mol": {"ωB97M-V energy in a vacuum": -116.7, "ωB97M-V SMD solvation": 94.4, "B3LYP-D4 nuclear motion, with spin and symmetry": 21.8, "total with no outer waters": -0.6, "ωB97M-V change to the model with outer waters": -11.3, "total with 12 outer waters": -11.9}, "species": [{"species": "[Cd(C₂H₃N₃)(H₂O)₅]²⁺", "spin": "singlet", "coordination_number": 6, "shape": "octahedral", "opposite_each_other": ["H₂O and H₂O", "H₂O and H₂O", "H₂O and ring N (like atom 3) of C₂H₃N₃"], "bonds_to_the_centre": [{"donor": "ring N (like atom 3) of C₂H₃N₃", "B3LYP-D4_lengths_Å": [2.265], "ωB97M-V_bond_orders": [0.17]}, {"donor": "H₂O", "B3LYP-D4_lengths_Å": [2.349, 2.36, 2.363, 2.366, 2.368], "ωB97M-V_bond_orders": [0.11, 0.1, 0.09, 0.1, 0.1]}], "ωB97M-V_charges_e": {"Cd": 1.58, "C₂H₃N₃": 0.11, "H₂O, on average": 0.06}, "the_ligands'_movable_protons_are_on": {"ring N (like atom 1)": 1}, "most_positive_proton": {"on": "O", "ωB97M-V_charge_e": 0.432, "B3LYP-D4_bond_length_Å": 0.971}, "ωB97M-V_levels_eV": {"highest filled": -10.599, "lowest empty": 0.27}, "ωB97M-V_dipole_D": 12.12, "ωB97M-V_SMD_solvation_energy_kJ_per_mol": -858.4, "B3LYP-D4_zero_point_energy_kJ_per_mol": 474.9, "symmetry_number": 4, "searched": {"relaxations by the learned potential": 528, "constitutions ranked by DFT": 55, "forms that DFT began to relax": 12}, "other_forms": [{"form": "[Cd(C₂H₃N₃)(H₂O)₅]²⁺", "spin": "singlet", "shape": "octahedral", "donors": {"ring N (like atom 1) of C₂H₃N₃": 1, "H₂O": 5}, "the_ligands'_movable_protons_are_on": {"ring N (like atom 3)": 1}, "free_energy_above_it_with_no_outer_waters_kJ_per_mol": {"ωB97M-V": 5.7, "PBE0-D3(BJ)": 5.0, "r²SCAN-D4": 4.2, "LC-ωPBE-D3(BJ)": 6.4}}, {"form": "[Cd(C₂H₃N₃)(H₂O)₄]²⁺", "spin": "singlet", "shape": "trigonal bipyramidal", "donors": {"ring N (like atom 3) of C₂H₃N₃": 1, "H₂O": 4}, "the_ligands'_movable_protons_are_on": {"ring N (like atom 1)": 1}, "free_energy_above_it_with_no_outer_waters_kJ_per_mol": {"ωB97M-V": 6.1, "PBE0-D3(BJ)": 3.4, "r²SCAN-D4": 9.4, "LC-ωPBE-D3(BJ)": 1.5}}], "forms_compared_with_outer_waters": {"about": "Each is from its own search, and as DFT left it. Their free energies are by ωB97M-V and the learned potential's vibrations, and are unsure by about 10 kJ/mol. ", "forms": [{"form": "[Cd(C₂H₃N₃)(H₂O)₅]²⁺", "spin": "singlet", "shape": "octahedral", "donors": {"ring N (like atom 3) of C₂H₃N₃": 1, "H₂O": 5}, "the_ligands'_movable_protons_are_on": {"ring N (like atom 1)": 1}, "free_energy_kJ_per_mol": 0}, {"form": "[Cd(C₂H₃N₃)(H₂O)₅]²⁺", "spin": "singlet", "shape": "octahedral", "donors": {"ring N (like atom 1) of C₂H₃N₃": 1, "H₂O": 5}, "the_ligands'_movable_protons_are_on": {"ring N (like atom 3)": 1}, "free_energy_kJ_per_mol": 33}]}, "its_clusters_with_outer_waters": [{"hydrogen_bonds_given_to_the_outer_waters": 11, "hydrogen_bonds_taken_from_them": 4, "ωB97M-V_charge_on_them_e": 0.54, "B3LYP-D4_bonds_to_the_centre_Å": {"ring N (like atom 3) of C₂H₃N₃": [2.283], "H₂O": [2.313, 2.336, 2.388, 2.403, 2.409]}, "ωB97M-V_chemical_potential_less_that_with_no_outer_waters_kJ_per_mol": -19.1}]}, {"species": "C₂H₃N₃", "spin": "singlet", "the_ligands'_movable_protons_are_on": {"ring N (like atom 1)": 1}, "most_positive_proton": {"on": "N", "ωB97M-V_charge_e": 0.378, "B3LYP-D4_bond_length_Å": 1.02}, "ωB97M-V_most_negative_donor's_charge_e": -0.51, "ωB97M-V_levels_eV": {"highest filled": -10.079, "lowest empty": 1.347}, "ωB97M-V_dipole_D": 4.02, "ωB97M-V_SMD_solvation_energy_kJ_per_mol": -46.5, "B3LYP-D4_zero_point_energy_kJ_per_mol": 157.5, "symmetry_number": 1, "searched": {"relaxations by the learned potential": 132, "constitutions ranked by DFT": 2, "forms that DFT began to relax": 2}, "its_clusters_with_outer_waters": [{"hydrogen_bonds_given_to_the_outer_waters": 1, "hydrogen_bonds_taken_from_them": 3, "ωB97M-V_charge_on_them_e": -0.1, "ωB97M-V_chemical_potential_less_that_with_no_outer_waters_kJ_per_mol": 20.5}, {"hydrogen_bonds_given_to_the_outer_waters": 1, "hydrogen_bonds_taken_from_them": 3, "ωB97M-V_charge_on_them_e": -0.1, "ωB97M-V_chemical_potential_less_that_with_no_outer_waters_kJ_per_mol": 21.4}, {"hydrogen_bonds_given_to_the_outer_waters": 1, "hydrogen_bonds_taken_from_them": 2, "ωB97M-V_charge_on_them_e": -0.1, "ωB97M-V_chemical_potential_less_that_with_no_outer_waters_kJ_per_mol": 20.8}]}, {"species": "[Cd(C₂H₃N₃)₂(H₂O)₄]²⁺", "spin": "singlet", "coordination_number": 6, "shape": "octahedral", "opposite_each_other": ["H₂O and H₂O", "H₂O and ring N (like atom 1) of C₂H₃N₃", "H₂O and ring N (like atom 3) of C₂H₃N₃"], "bonds_to_the_centre": [{"donor": "ring N (like atom 3) of C₂H₃N₃", "B3LYP-D4_lengths_Å": [2.281], "ωB97M-V_bond_orders": [0.16]}, {"donor": "ring N (like atom 1) of C₂H₃N₃", "B3LYP-D4_lengths_Å": [2.309], "ωB97M-V_bond_orders": [0.15]}, {"donor": "H₂O", "B3LYP-D4_lengths_Å": [2.368, 2.377, 2.378, 2.416], "ωB97M-V_bond_orders": [0.1, 0.09, 0.1, 0.09]}], "ωB97M-V_charges_e": {"Cd": 1.57, "C₂H₃N₃, on average": 0.13, "H₂O, on average": 0.04}, "the_ligands'_movable_protons_are_on": {"ring N (like atom 1)": 1, "ring N (like atom 3)": 1}, "most_positive_proton": {"on": "O", "ωB97M-V_charge_e": 0.43, "B3LYP-D4_bond_length_Å": 0.971}, "ωB97M-V_levels_eV": {"highest filled": -10.567, "lowest empty": 0.416}, "ωB97M-V_dipole_D": 6.95, "ωB97M-V_SMD_solvation_energy_kJ_per_mol": -779.8, "B3LYP-D4_zero_point_energy_kJ_per_mol": 575.7, "symmetry_number": 1, "searched": {"relaxations by the learned potential": 264, "constitutions ranked by DFT": 32, "forms that DFT began to relax": 9}, "other_forms": [{"form": "[Cd(C₂H₃N₃)₂(H₂O)₄]²⁺", "spin": "singlet", "shape": "octahedral", "donors": {"ring N (like atom 1) of C₂H₃N₃": 2, "H₂O": 4}, "the_ligands'_movable_protons_are_on": {"ring N (like atom 3)": 2}, "free_energy_above_it_with_no_outer_waters_kJ_per_mol": {"ωB97M-V": 8.8, "PBE0-D3(BJ)": 7.7, "r²SCAN-D4": 7.3, "LC-ωPBE-D3(BJ)": 9.3}}, {"form": "[Cd(C₂H₃N₃)₂(H₂O)₃]²⁺", "spin": "singlet", "shape": "trigonal bipyramidal", "donors": {"ring N (like atom 1) of C₂H₃N₃": 2, "H₂O": 3}, "the_ligands'_movable_protons_are_on": {"ring N (like atom 3)": 2}, "free_energy_above_it_with_no_outer_waters_kJ_per_mol": {"ωB97M-V": 11.9, "PBE0-D3(BJ)": 8.4, "r²SCAN-D4": 14.0, "LC-ωPBE-D3(BJ)": 7.9}}], "B3LYP-D4_harmonic_wavenumbers_cm⁻¹": "18 22 28 37 40 48 52 61 71 87 94 110 114 119 127 144 148 159 166 176 226 239 247 279 346 385 388 411 456 471 478 502 627 642 676 691 692 698 795 877 900 901 912 980 987 989 1012 1071 1084 1121 1146 1163 1197 1228 1291 1336 1345 1424 1436 1510 1544 1566 1572 1574 1579 1581 1587 3272 3285 3285 3290 3426 3579 3580 3750 3752 3753 3804 3826 3827 3830", "B3LYP-D4_atoms_Å": "Cd 0.000 0.000 0.000; C -2.315 2.318 0.222; N -0.977 2.046 0.246; C -0.400 3.231 0.432; N -1.359 4.157 0.515; N -2.582 3.599 0.384; H -3.082 1.559 0.083; H 0.666 3.439 0.507; C -3.667 -2.301 -0.254; N -3.662 -1.995 -1.579; C -2.542 -1.267 -1.797; N -1.897 -1.139 -0.659; N -2.605 -1.789 0.320; H -4.446 -2.883 0.236; H -2.239 -0.862 -2.760; O -0.739 -0.854 2.136; O 0.706 0.525 -2.209; O 1.336 -1.941 -0.318; O 1.994 0.829 0.973; H -1.249 5.162 0.656; H -4.361 -2.263 -2.273; H -1.515 -1.370 1.809; H -0.127 -1.510 2.504; H 1.573 0.144 -2.424; H 0.815 1.482 -2.328; H 1.902 -2.126 0.449; H 0.783 -2.733 -0.415; H 2.659 0.132 1.091; H 1.841 1.183 1.865", "forms_compared_with_outer_waters": {"about": "Each is from its own search, and as DFT left it. Their free energies are by ωB97M-V and the learned potential's vibrations, and are unsure by about 10 kJ/mol. ", "forms": [{"form": "[Cd(C₂H₃N₃)₂(H₂O)₄]²⁺", "spin": "singlet", "shape": "octahedral", "donors": {"ring N (like atom 3) of C₂H₃N₃": 1, "ring N (like atom 1) of C₂H₃N₃": 1, "H₂O": 4}, "the_ligands'_movable_protons_are_on": {"ring N (like atom 1)": 1, "ring N (like atom 3)": 1}, "free_energy_kJ_per_mol": 0}, {"form": "[Cd(C₂H₃N₃)₂(H₂O)₄]²⁺", "spin": "singlet", "shape": "octahedral", "donors": {"ring N (like atom 1) of C₂H₃N₃": 2, "H₂O": 4}, "the_ligands'_movable_protons_are_on": {"ring N (like atom 3)": 2}, "free_energy_kJ_per_mol": 10}]}, "its_clusters_with_outer_waters": [{"hydrogen_bonds_given_to_the_outer_waters": 9, "hydrogen_bonds_taken_from_them": 5, "ωB97M-V_charge_on_them_e": 0.37, "B3LYP-D4_bonds_to_the_centre_Å": {"ring N (like atom 3) of C₂H₃N₃": [2.307], "ring N (like atom 1) of C₂H₃N₃": [2.319], "H₂O": [2.364, 2.365, 2.366, 2.417]}, "ωB97M-V_chemical_potential_less_that_with_no_outer_waters_kJ_per_mol": -18.5}], "the_first_cluster's_B3LYP-D4_atoms_Å": "Cd 0.000 0.000 0.000; C -2.570 1.986 0.436; N -1.274 1.923 0.034; C -0.874 3.196 0.012; N -1.890 3.975 0.386; N -2.980 3.222 0.661; H -3.205 1.112 0.576; H 0.113 3.562 -0.261; C -3.003 -2.810 -1.596; N -3.283 -1.764 -2.415; C -2.407 -0.791 -2.080; N -1.632 -1.221 -1.106; N -2.008 -2.499 -0.795; H -3.534 -3.760 -1.613; H -2.361 0.191 -2.547; O -1.088 -0.608 2.071; O 0.987 0.587 -2.068; O 1.430 -1.867 0.253; O 1.661 1.163 1.214; H -1.913 5.015 0.476; H -4.021 -1.721 -3.155; H -1.797 -1.248 1.901; H -0.492 -1.037 2.740; H 1.494 -0.217 -2.333; H 1.667 1.268 -1.832; H 2.034 -1.670 1.007; H 0.866 -2.635 0.542; H 2.179 0.500 1.729; H 1.300 1.815 1.874; O 2.724 2.398 -1.024; H 2.481 2.018 -0.150; H 3.650 2.112 -1.189; O 2.760 -0.994 2.478; H 2.081 -1.216 3.163; H 3.628 -1.178 2.867; O -1.580 1.609 3.706; H -1.604 0.872 3.057; H -2.427 2.109 3.624; O 2.192 -1.866 -2.386; H 2.048 -1.984 -1.417; H 3.151 -1.913 -2.512; O -3.815 3.218 3.415; H -4.685 2.815 3.558; H -3.746 3.336 2.443; O 0.687 2.921 3.007; H 0.467 3.760 2.576; H -0.184 2.524 3.266; O -0.177 0.439 5.738; H -0.735 0.148 6.475; H -0.784 0.913 5.119; O 0.589 -1.498 4.011; H 0.342 -0.856 4.730; H 0.454 -2.383 4.381; O -0.301 -3.828 0.902; H -0.600 -3.715 1.817; H -1.012 -3.410 0.340; O -5.255 -1.713 -4.368; H -5.845 -0.944 -4.318; H -4.899 -1.690 -5.271; O -2.043 6.740 0.640; H -1.544 7.233 -0.031; H -1.709 7.073 1.488; O 5.320 1.566 -1.621; H 6.006 1.923 -1.035; H 5.411 0.603 -1.540"}], "run_times": ["a search by a learned potential (OrbMol-v2, with a cheap continuum), with single points by B3LYP-D4 in C-PCM water in PySCF, 3 runs (3 to 30 atoms): 18 to 896 s each on 8 vCPUs (AMD EPYC).", "relaxation of the likeliest forms by B3LYP-D4 in C-PCM water, in PySCF, 2 runs (30 to 32 atoms): 1,092 to 1,472 s each on 16 vCPUs (AMD EPYC).", "a search by a learned potential (OrbMol-v2, with a cheap continuum), with single points and forces by B3LYP-D4 in C-PCM water in PySCF, 2 runs (27 to 30 atoms): 892 to 911 s each on 8 vCPUs (AMD EPYC).", "relaxation of the likeliest forms by B3LYP-D4 in C-PCM water, in PySCF, 2 runs (24 to 27 atoms): 206 to 247 s each on 8 vCPUs (AMD EPYC).", "relaxation of the likeliest forms by B3LYP-D4 in C-PCM water, in PySCF, 2 runs (3 to 8 atoms): 17 to 44 s each on 4 vCPUs (AMD EPYC).", "vibrations by B3LYP-D4 in C-PCM water, in PySCF, 2 runs (3 to 8 atoms): 5 to 62 s each on 4 vCPUs (AMD EPYC).", "def2-TZVPD single points in PySCF, in four functionals in SMD water, and in ωB97M-V also in C-PCM and a vacuum, 8 runs (3 to 27 atoms): 11 to 975 s each on 4 vCPUs (AMD EPYC, Intel Xeon).", "vibrations by B3LYP-D4 in C-PCM water, in PySCF, 6 runs (21 to 29 atoms): 409 to 1,453 s each on 16 vCPUs (AMD EPYC).", "a search for forms with more bound waters by a learned potential (OrbMol-v2, with a cheap continuum), with single points by B3LYP-D4 in C-PCM water in PySCF, 2 runs (27 to 32 atoms): 108 to 195 s each on 8 vCPUs (AMD EPYC).", "a search of outer waters by a learned potential (OrbMol-v2, with a cheap continuum), 9 runs (44 to 68 atoms): 694 to 1,836 s each on 32 vCPUs (AMD EPYC, Intel Xeon).", "relaxation with outer waters by B3LYP-D4 in C-PCM water, in PySCF, 5 runs (44 to 60 atoms): 395 to 1,112 s each on 16 vCPUs (AMD EPYC).", "def2-TZVPD single points in PySCF, in three functionals in SMD water, 6 runs (60 to 68 atoms): 916 to 1,642 s each on 32 vCPUs (AMD EPYC).", "relaxation with outer waters by B3LYP-D4 in C-PCM water, in PySCF, 4 runs (63 to 68 atoms): 1,108 to 2,183 s each on 32 vCPUs (AMD EPYC).", "vibrations with outer waters by B3LYP-D4 in C-PCM water, in PySCF, 10 runs (44 to 65 atoms): 1,163 to 3,809 s each on 32 vCPUs (AMD EPYC, Intel Xeon).", "def2-TZVPD single points in PySCF, in three functionals in SMD water, 3 runs (44 atoms): 509 to 604 s each on 16 vCPUs (AMD EPYC).", "a search by a learned potential (OrbMol-v2, with a cheap continuum), with single points and forces by B3LYP-D4 in C-PCM water in PySCF (32 atoms): 1,017 s on 16 vCPUs (AMD EPYC).", "def2-TZVPD single points in PySCF, in four functionals in SMD water, and in ωB97M-V also in C-PCM and a vacuum, 4 runs (26 to 32 atoms): 622 to 1,691 s each on 8 vCPUs (AMD EPYC)."]}